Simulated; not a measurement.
{"formula": "ZnGeAsP", "space_group": "I2_12_12_1", "property": "surface energy and band edges", "of": {"face": "(0 0 1)", "terminations": ["2 As, with ZnGe at 1.43 Å beneath it as cut", "ZnGe, with 2 P at 1.31 Å beneath it as cut"]}, "method": {"name": "r²SCAN on a slab", "program": "dft"}, "notes": ["The cut breaks 6.5 Ge–As (2.42 Å) and 6.5 Zn–As (2.44 Å) bonds per nm², for the two new faces together.", "The slab's two sides differ, so its energy and stress are their means, and any pair of numbers is in the order of the terminations.", "The slab is bare and stoichiometric. A learned potential (PET-OMat) chose its cut.", "The remaining notes are on the crystal's structure and ground state.", "The gap in r²SCAN is typically 20 to 30% too narrow, by our tests."], "caution": "Some of these results are doubtful; see the notes after them.", "structure": {"cell": {"a": 5.534, "b": 5.574, "c": 10.975}, "sites": [["Zn", "4c", 0, 0.25, 0.1166], ["Ge", "4c", 0, 0.25, 0.6223], ["As", "4a", 0.7533, 0, 0.25], ["P", "4b", 0.25, 0.992, 0]], "relaxed_in": "r²SCAN", "starting_structure": "a calculated one from the Materials Project", "slab": {"atoms": 32, "thickness_A": 21.9, "surface_cell": {"a": 5.53, "b": 5.57, "gamma": 90.0}}}, "values": {"mean_surface_energy_J_per_m2": null, "ionisation_energy_eV": null, "electron_affinity_eV": null}, "ground_state": {"method": "r²SCAN", "program": "dft", "energy_above_hull_meV_per_atom": 7, "magnetic_order": "none"}, "notes_on_the_results": {"notes": ["As cut, the slab has an electric field inside, from a polar cut or from charge that passes between its sides, and it wasn't relaxed. Another termination of this face needn't have one. Such a field tilts a slab's levels, and makes its energy depend on its thickness. So its figures are unreliable, and none is given as a value."], "on_the_method": {"known_error": "None applies, since it gives no value."}}, "run_times": {"this_property": ["The learned potential PET-OMat, first guess at the structure, which DFT may not use (8 atoms): 12 s on 4 vCPUs (Intel Xeon).", "The learned potential PET-OMat, screening and relaxations of candidate slabs, 3 runs (at most 128 atoms): from 45 s (1 face) to 2.6 min (14 faces) on 16 vCPUs (Intel Xeon), summing to 4.5 min.", "r²SCAN single point, 32 runs: from 18 s (16 atoms, 105 k-points) to 6.8 min (80 atoms, 54 k-points, cell with vacuum) on 16 vCPUs (AMD EPYC), summing to 51 min.", "r²SCAN single point, 8 runs: from 10 s (8 atoms, 63 k-points) to 55 s (16 atoms, 126 k-points) on 4 vCPUs (AMD EPYC), summing to 3.2 min.", "r²SCAN relaxation in a fixed cell, 14 runs (cell with vacuum): from 23 s (24 atoms, 9 k-points, 5 steps) to 7.5 min (80 atoms, 24 k-points, 6 steps) on 16 vCPUs (AMD EPYC), summing to 27 min.", "r²SCAN single point with band energies, 4 runs (cell with vacuum): from 87 s (40 atoms, 25 k-points, bands at 20 k-points) to 4.6 min (80 atoms, 15 k-points, bands at 17 k-points) on 16 vCPUs (AMD EPYC), summing to 11 min.", "r²SCAN single point with band energies, 2 runs (8 atoms, bands at 1 k-point): 8 s (48 k-points) and 12 s (5×5×5 k-mesh) on 4 vCPUs (AMD EPYC).", "HSE06 single point with band energies (8 atoms, 5×5×5 k-mesh, bands at 4 k-points): 42 s on 16 vCPUs (AMD EPYC).", "HSE06 single point, 6 runs (cell with vacuum): from 9.5 min (24 atoms, 9 k-points) to 3.4 h (48 atoms, 6 k-points) on 16 vCPUs (AMD EPYC), summing to 5.4 h.", "Together these used 112 vCPU-hours.", "These runs were for 7 cuts of its faces together."]}}